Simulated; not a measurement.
{"subject": "2H-MoS₂ with As on 1% of the S sites (3.7×10²⁰ cm⁻³)", "series": ["Dopants on 1% of the S sites of 2H-MoS₂ (3.7×10²⁰ cm⁻³)", "As on S in 2H-MoS₂"], "host": {"name": "2H-MoS₂", "space_group": "P6_3/mmc", "conventional_vectors_ang": {"a": [3.173, 0.0, 0.0], "b": [-1.587, 2.748, 0.0], "c": [0.0, 0.0, 12.436]}, "about": "Its lattice was relaxed beforehand in our DFT code, with r²SCAN+rVV10. It's the bulk layered crystal, and not a monolayer. Where the cell has several layers, only one holds a dopant.", "conduction_edge_at": "0.53 of the way from Γ to K", "valence_edge_at": "Γ"}, "cell": {"about": "One neutral dopant in a periodic cell with the undoped lattice, so the dopants form an ordered array, all of them substitutional, with no pairs, clusters or compensating defects. It doesn't show whether so much can be dissolved, or how much of it would be active in a real sample. In particular, one neutral dopant can't form a negative DX centre by taking another's electron.", "formula": "Mo50S99As", "nearest_dopants_apart_ang": 12.4, "vectors_ang": [[0.0, 0.0, -12.436], [7.933, -13.74, 0.0], [-7.933, -13.74, 0.0]]}, "structure": {"method": "r²SCAN+rVV10 in VASP 6.6.1 (our patched build), on a k-mesh of 3×3×3, through Γ, with our own optimiser. PBEsol first relaxed 6 starts with no symmetry in a cell of 72 atoms: the dopant on its site, with its neighbours moved out or in, with a bond broken in either of two ways, and shaken. r²SCAN+rVV10 then relaxed the lowest few there, each with the symmetry that it nearly had, and the best once more with no symmetry and a bond stretched. The lowest, and up to three others that might be lower at this concentration, were then relaxed in this cell. A form with less symmetry is taken only if it's lower by about 0.03 eV. In r²SCAN+rVV10, a dopant whose valence differs from the replaced atom's began with a moment, and unless one is given lost it, or was lower without it. A hybrid's own relaxation, which wasn't run, might trap a carrier that this leaves free.", "site": "S site, beside 3 Mo", "point_group": "3m", "keeps_the_site's_symmetry": true, "dopant's_move_ang": 0.19, "bonds_ang": ["Mo 2.542", "Mo 2.542", "Mo 2.542"], "the_replaced_atom's_bonds_ang": ["Mo 2.405", "Mo 2.405", "Mo 2.405"], "atoms_near_the_dopant_ang": ["As 0.000 0.000 0.000", "Mo 0.000 1.845 1.749", "Mo -1.598 -0.922 1.749", "Mo 1.598 -0.922 1.749", "S -1.586 -2.749 0.189", "S 1.588 2.747 0.189", "S 1.586 -2.749 0.189", "S 3.173 0.001 0.189", "S -1.588 2.747 0.189", "S -3.173 0.001 0.189", "S 0.000 0.000 3.277", "S 0.000 1.832 -2.916", "S -1.587 -0.916 -2.916", "S 1.587 -0.916 -2.916", "Mo 0.000 -3.674 1.742", "Mo 3.182 1.837 1.742", "Mo -3.182 1.837 1.742"]}, "lattice_strain": {"method": "r²SCAN+rVV10 in VASP 6.6.1 (our patched build): the doped cell's stress, less the undoped cell's and corrected for the plane waves' cutoff and the forces left on its atoms, over the host's stiffness. This is the strain that would free the cell, to first order, averaged over the dopant's orientations. It includes the free carriers' own effect. The bands below are at the undoped lattice, and the gap's further change is the undoped host's under this strain, in r²SCAN+rVV10.", "known_error": "Against measured lattices, for 17 dopants in Si, Ge, diamond, GaAs, GaSb and two oxides, the median error in the strain over the dopants' density was 0.25 Å³, or 9%, with every sign right, which passed our check. In those oxides, Nb's in SrTiO₃ was 1% too large, and Sn's in In₂O₃ 37% too small. It has no layered host.", "mean_linear_strain_percent": -0.057, "by_axis_percent": {"across c": 0.12, "along c": -0.409}, "linear_strain_over_the_dopants'_density_ang3": -1.53, "gap's_further_change_eV": -0.024}, "bands": {"method": "Each method is a self-consistent run in VASP 6.6.1 (our patched build) on the structure above, with a Gaussian smearing of 0.08 eV and no spin–orbit coupling. Our own script unfolds its orbitals by projecting them on the host's Bloch states. A doped cell's band edge is where most of the weight of the host's edge state has gone, so the dopant's own states may lie in the gap beyond it. Where the dopant splits degenerate states, an edge or valley is the mean of those that fold onto one k-point of the cell. Changes are from the same cell with no dopant, and an edge's own shift is against the mean potential at the cores of the host's atoms beyond the dopant's neighbours. A share on an atom is that of the weight within all the atoms' spheres. Carriers count as free where over half of their orbital (or 35%, if that gives a whole number of them) lies on the host's few states nearest the edge, or nearly all on its nearest dozen, and the edge itself holds some. Two filled orbitals that share one such state evenly count as one. The plane waves reach 330 eV, with the PAW files As_GW, Mo_sv and S_GW. The undoped host's Fermi surface for that many carriers comes from fine k-meshes of its primitive cell, in the same method, at 0 K, and gives the rigid bands' values. The unfolded band's shift and slope at one pair of k-points then give the values with the dopant, and those with the same carriers in a uniform background in its place. Those points lie away from the array's Bragg planes, on HSE06's surface for the nearest of 0.5, 1, 2 or 3 carriers in the cell. An ordered array also slows an orbital just by mixing in the host's states that it folds nearby, as a random alloy wouldn't. So the slope is divided by that which the same mixture of up to 14 of the nearest would have in the rigid bands. The Fermi level and the edges keep the array's repulsion between those states, except among nearly level ones, whose mean is taken. The optical mass is ne²/ε₀ωp², with ωp unscreened, so a measured plasma edge lies lower by about √ε∞. It has no enhancement by phonons. None of these functionals has the carriers' dynamical screening, which narrows a real doped crystal's gap, and only the hybrid has part of their exchange. The array folds host states near the valence edge onto each other, and the dopant's self-consistent potential mixes them. The scattering potential is the root-mean-square matrix element between those that first become nearly level, about 0.31 eV from the edge and 0.46 Å⁻¹ apart, times the cell's volume. Where a second band is nearly level at the same wavevector, the mean includes the element with it too, which may be zero by symmetry. In the Born approximation the rate of scattering between them goes as its square. It isn't a mobility, and says nothing of scattering between other states. It's left out where the dopant mixes them strongly with further levels.", "known_error": "The masses missed our check against measured plasma energies: for 10 pairs of host and dopant, HSE06's median error was 32%, and the meta-GGAs' 19 to 34%. In HSE06, Mo in In₂O₃ got no mass, and counts as a miss. P in Ge was within 1%, Sn in In₂O₃ about 10% too light, C in GaAs 45% too heavy, and Nb in SrTiO₃ 65% too light. Two labs' masses for Al in ZnO themselves differ by a factor of 1.8. The rise of the absorption edge, or of the Fermi level over the valence edge, missed our check: for 10 donors in oxides and GaN, HSE06's was always above the measured one, by a median of 0.24 eV, or 82%, and the meta-GGAs' by 0.23 to 0.29 eV. It had the right order in 39 of the 41 pairs of one lab's samples that differ by over 0.05 eV. The gap's narrowing by carriers missed our check: for Si in β-Ga₂O₃ and Zn in GaAs, HSE06 gave only about 12% of that inferred from measurements, and the meta-GGAs about 5%. In our tests on F in ZnO and Al in Si, a cutoff of 620 eV with finer grids moved the meta-GGAs' change of gap, Fermi level and mass by at most 1%. For Al in 54 atoms of Si, a finer k-mesh moved HSE06's by 3%, 1% and under 1%. The array's shape matters. For 147 dopants in two shapes of cell, scaled to one concentration, r²SCAN's change of gap differed by a median of 0.012 eV (28% of it), and for one in ten by over 0.04 eV, or more than its own size. Between two shapes of cell, for 120 donors and acceptors in r²SCAN, the dopant's effect on the Fermi level differed by a median of 0.006 eV (2% of its depth), and for one in ten by over 0.04 eV (9%). Its effect on the mass differed by under 4% of the mass for nine in ten. ", "r²SCAN, a meta-GGA": {"k_mesh": "3×3×3, through Γ", "spin": "It was run without spin.", "outcome": "Each dopant gives 1 free hole to the host's valence band, or 3.7×10²⁰ cm⁻³.", "undoped_gap_eV": 1.03, "gap_change_eV": -0.029, "conduction_edge": {"shift_eV": 0.01, "weight_kept_percent": 99, "on_the_dopant_percent": 0.1}, "valence_edge": {"shift_eV": 0.039, "weight_kept_percent": 98, "on_the_dopant_percent": 1.1}, "next_valleys": [{"band": "conduction", "at": "K", "from_the_edge_when_undoped_eV": 0.064, "change_eV": 0.004}], "free_holes": {"with_the_dopant": {"fermi_level_below_the_valence_edge_eV": 0.226, "fermi_level_below_the_conduction_edge_eV": 1.227, "optical_mass_in_electron_masses": 0.801, "unscreened_plasma_energy_eV": 0.797}, "undoped_in_a_uniform_background": {"gap_change_eV": 0.004, "fermi_level_below_the_valence_edge_eV": 0.24, "optical_mass_in_electron_masses": 0.778, "unscreened_plasma_energy_eV": 0.809}, "undoped_with_rigid_bands": {"fermi_level_below_the_valence_edge_eV": 0.241, "optical_mass_in_electron_masses": 0.776, "optical_mass_by_axis": {"across c": 0.733, "along c": 0.879}, "unscreened_plasma_energy_eV": 0.809, "states_at_the_fermi_level_per_eV_cm3": 2.3e+21}, "rigid_bands'_change_with_spin_orbit_coupling": {"fermi_level's_depth_eV": 0.0, "optical_mass_percent": 0}}, "band_at_the_fermi_surface": {"slope_over_the_undoped_band's": 0.97, "with_only_the_seven_nearest_put_down_to_the_array": 0.96, "with_the_array's_own_slowing": 0.89, "weight_kept_percent": 91, "on_the_dopant_percent": 2.1, "mostly_in_its_shell": "p", "on_the_replaced_atom_when_undoped_percent": 0.3}, "scattering_potential_for_holes_eV_ang3": 89.0}, "TASK, a meta-GGA made for band gaps": {"k_mesh": "3×3×3, through Γ", "spin": "It was run without spin.", "outcome": "Each dopant gives 1 free hole to the host's valence band, or 3.7×10²⁰ cm⁻³.", "undoped_gap_eV": 1.226, "gap_change_eV": -0.035, "conduction_edge": {"shift_eV": 0.008, "weight_kept_percent": 98, "on_the_dopant_percent": 0.1}, "valence_edge": {"shift_eV": 0.043, "weight_kept_percent": 98, "on_the_dopant_percent": 1.1}, "next_valleys": [{"band": "conduction", "at": "K", "from_the_edge_when_undoped_eV": -0.072, "change_eV": 0.009}], "free_holes": {"with_the_dopant": {"fermi_level_below_the_valence_edge_eV": 0.236, "fermi_level_below_the_conduction_edge_eV": 1.426, "optical_mass_in_electron_masses": 0.763, "unscreened_plasma_energy_eV": 0.816}, "undoped_in_a_uniform_background": {"gap_change_eV": 0.003, "fermi_level_below_the_valence_edge_eV": 0.252, "optical_mass_in_electron_masses": 0.744, "unscreened_plasma_energy_eV": 0.827}, "undoped_with_rigid_bands": {"fermi_level_below_the_valence_edge_eV": 0.252, "optical_mass_in_electron_masses": 0.743, "optical_mass_by_axis": {"across c": 0.702, "along c": 0.842}, "unscreened_plasma_energy_eV": 0.827, "states_at_the_fermi_level_per_eV_cm3": 2.2e+21}}, "band_at_the_fermi_surface": {"slope_over_the_undoped_band's": 0.97, "with_only_the_seven_nearest_put_down_to_the_array": 0.97, "with_the_array's_own_slowing": 0.89, "weight_kept_percent": 91, "on_the_dopant_percent": 2.0, "mostly_in_its_shell": "p", "on_the_replaced_atom_when_undoped_percent": 0.3}, "scattering_potential_for_holes_eV_ang3": 93.0, "notes": ["In this method the undoped conduction band has another state 0.07 eV further into the gap than the edge that is followed, and so a narrower gap than is given."]}, "LAK, a meta-GGA made for gaps and bonding": {"k_mesh": "3×3×3, through Γ", "spin": "It was run without spin.", "outcome": "Each dopant gives 1 free hole to the host's valence band, or 3.7×10²⁰ cm⁻³.", "undoped_gap_eV": 1.08, "gap_change_eV": -0.031, "conduction_edge": {"shift_eV": 0.011, "weight_kept_percent": 99, "on_the_dopant_percent": 0.1}, "valence_edge": {"shift_eV": 0.042, "weight_kept_percent": 98, "on_the_dopant_percent": 1.1}, "next_valleys": [{"band": "conduction", "at": "K", "from_the_edge_when_undoped_eV": 0.038, "change_eV": 0.006}], "free_holes": {"with_the_dopant": {"fermi_level_below_the_valence_edge_eV": 0.227, "fermi_level_below_the_conduction_edge_eV": 1.277, "optical_mass_in_electron_masses": 0.794, "unscreened_plasma_energy_eV": 0.8}, "undoped_in_a_uniform_background": {"gap_change_eV": 0.002, "fermi_level_below_the_valence_edge_eV": 0.243, "optical_mass_in_electron_masses": 0.773, "unscreened_plasma_energy_eV": 0.811}, "undoped_with_rigid_bands": {"fermi_level_below_the_valence_edge_eV": 0.243, "optical_mass_in_electron_masses": 0.772, "optical_mass_by_axis": {"across c": 0.735, "along c": 0.859}, "unscreened_plasma_energy_eV": 0.812, "states_at_the_fermi_level_per_eV_cm3": 2.3e+21}}, "band_at_the_fermi_surface": {"slope_over_the_undoped_band's": 0.97, "with_only_the_seven_nearest_put_down_to_the_array": 0.97, "with_the_array's_own_slowing": 0.89, "weight_kept_percent": 91, "on_the_dopant_percent": 2.0, "mostly_in_its_shell": "p", "on_the_replaced_atom_when_undoped_percent": 0.3}, "scattering_potential_for_holes_eV_ang3": 88.0}, "no_result": {"HSE06": "It wasn't run in this cell."}, "agreement": "The methods agree on the number of free carriers. At the undoped lattice the gap narrows in r²SCAN, TASK and LAK. Against the rigid bands', the optical mass changes by no more than 8% in r²SCAN, TASK and LAK."}, "run_times": ["PBEsol relaxation of a doped cell in VASP, 6 runs (72 atoms): 508 to 1,504 s each on 8 vCPUs (AMD EPYC, Intel Xeon).", "r²SCAN+rVV10 relaxation of a doped cell in VASP, 3 runs (72 to 150 atoms): 2,254 to 3,459 s each on 32 vCPUs (AMD EPYC, Intel Xeon).", "r²SCAN bands of the doped cell in VASP (150 atoms): 1,537 s on 32 vCPUs (AMD EPYC).", "r²SCAN bands of the undoped cell in VASP (150 atoms): 2,522 s on 32 vCPUs (AMD EPYC).", "r²SCAN bands of the undoped cell with carriers in a uniform background in VASP (150 atoms): 1,957 s on 32 vCPUs (AMD EPYC).", "TASK bands of the doped cell in VASP (150 atoms): 2,385 s on 32 vCPUs (AMD EPYC).", "TASK bands of the undoped cell in VASP (150 atoms): 1,918 s on 32 vCPUs (Intel Xeon).", "TASK bands of the undoped cell with carriers in a uniform background in VASP (150 atoms): 2,152 s on 32 vCPUs (AMD EPYC).", "LAK bands of the doped cell in VASP (150 atoms): 1,651 s on 32 vCPUs (AMD EPYC).", "LAK bands of the undoped cell in VASP (150 atoms): 2,314 s on 32 vCPUs (Intel Xeon).", "LAK bands of the undoped cell with carriers in a uniform background in VASP (150 atoms): 1,443 s on 32 vCPUs (AMD EPYC).", "r²SCAN+rVV10 stress of the doped cell in VASP (150 atoms): 3,761 s on 32 vCPUs (AMD EPYC).", "r²SCAN+rVV10 stress of the undoped cell in VASP (150 atoms): 3,238 s on 32 vCPUs (AMD EPYC)."]}